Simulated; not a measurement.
{"material": "amorphous Ge₂₂Se₄₀Te₃₈", "family": "selector and phase-change alloys", "design": {"base": "Ge", "second": "Te", "second_percent": 38, "third": "Se", "third_percent": 40, "fourth": null, "fourth_percent": 0}, "nominal_atomic_percent": {"Ge": 22.0, "Se": 40.0, "Te": 38.0}, "method": "One cell of this glass, which learned potentials quenched from the melt and DFT then relaxed. One cell's values scatter about the glass's. The melts were cooled under a load, which was chosen to bring six trial glasses near their measured densities. So fast a quench leaves more disorder than a real glass has, and the composition may really crystallise or unmix. VASP then calculated the cells in r²SCAN+rVV10 at one k-point, without spin. A cell counts as relaxed if no force is over 0.15 eV/Å. A learned potential proposes how the ions follow a strain or a field, and directions in which it slides are pinned. That can leave one cell's modulus a fifth too high. The moduli are Voigt's averages, an upper bound. Neighbours are counted within 0.4 Å of the sum of their covalent radii but not across four-membered rings, and their means are over the atoms. The mean bond length averages each kind of bond's median. The formation energy is from the elements' crystals and molecules, whose runs had their own cutoff and k-meshes, with no correction. The electrons' responses are plain r²SCAN's. The spectrum is of independent electrons on a finer mesh, with the empty bands raised by HSE06's shift. Tauc's line is fitted where α is 100,000 to 400,000 per cm. The index is at 1550 nm, from that spectrum alone. The index leaves out the defects' absorption, below the Tauc gap or under 0.25 eV in r²SCAN. A nearly gapless cell's index can be a fifth from the others'.", "check_against_measurements": {"summary": "Against measurements on chalcogenide films and glasses, this method's mean error, and its root-mean-square error in a change, were: density 3% low and 4% (32 cases, and 1 with no value); Young's modulus 14% low and 20% (32 cases); index 7% high and 11% (18 cases); dielectric constant κ 4% high and 24% (8 cases, and 2 with no value); Tauc gap 22% low and 29% (27 cases). Over amorphous materials of all sorts, they were 1% high and 2% for 50 bond lengths, and 1% high and 13% for 53 coordination numbers. Between like materials the Tauc gap did no better than predicting no change. There were too few cases to judge dielectric constant κ. No formation energy or thermal conductivity was compared.", "properties": {"density": {"bar": "met", "least_change_taken_as_resolved": "10%"}, "Young's modulus": {"bar": "missed, with an error in a change of 20%, against a bar of 13% and 44% for predicting no change", "least_change_taken_as_resolved": "22%"}, "refractive index": {"bar": "missed, with an error in a change of 11%, against a bar of 3.5% and 22% for predicting no change", "least_change_taken_as_resolved": "13%"}, "mean bond length": {"bar": "missed, with an error in a change of 2.7% among films, against a bar of 2% and 22% for predicting no change", "least_change_taken_as_resolved": "4%"}, "mean coordination number": {"bar": "missed, with an error in a change of 13% (15% among films), against a bar of 10% and 69% for predicting no change", "least_change_taken_as_resolved": "17%"}}, "failed": {"Tauc gap, between like materials": "an error in a change of 29%, against a bar of 9% and 24% for predicting no change"}}, "atoms_in_the_cell": {"Ge": 22, "Se": 40, "Te": 38}, "density_g_per_cm3": 4.783, "youngs_modulus_gpa": 15.109, "mean_coordination": 2.46, "mean_bond_length_angstrom": 2.515, "formation_energy_ev_per_atom": -0.079, "static_dielectric_constant": 13.181, "refractive_index": 3.032, "tauc_gap_ev": 1.154, "bulk_modulus_gpa": 12.69, "shear_modulus_gpa": 5.804, "electronic_dielectric_constant": 8.588, "hse06_gap_between_levels_at_gamma_ev": 1.288, "failures": [], "structure_from_the_learned_potential": {"cubic_cell_side_angstrom": 14.926, "positions_angstrom": {"Ge": [[8.98, 10.398, 2.107], [5.533, 6.689, 14.782], [4.555, 7.982, 2.463], [5.891, 4.375, 12.825], [13.441, 5.937, 13.313], [0.158, 12.33, 2.518], [4.713, 4.36, 9.167], [13.197, 2.662, 12.346], [12.489, 9.52, 1.679], [2.834, 6.6, 7.329], [13.824, 6.207, 1.455], [7.694, 8.247, 4.581], [8.575, 11.79, 11.112], [13.768, 12.726, 5.211], [9.253, 7.726, 7.27], [1.517, 6.648, 3.976], [11.327, 4.887, 7.256], [14.793, 14.778, 12.581], [10.81, 2.974, 9.668], [7.226, 9.97, 9.144], [10.265, 2.866, 4.208], [10.577, 10.937, 13.946]], "Se": [[6.603, 10.485, 11.396], [13.323, 13.793, 3.143], [14.816, 4.367, 12.151], [9.308, 4.352, 8.413], [5.03, 5.709, 1.981], [14.92, 7.314, 14.583], [10.994, 3.602, 11.997], [10.493, 10.508, 11.63], [1.753, 11.605, 11.447], [11.469, 8.834, 14.602], [3.393, 5.738, 5.12], [12.826, 3.54, 8.512], [8.668, 8.054, 2.439], [8.363, 11.067, 14.857], [4.088, 5.945, 13.023], [1.196, 5.045, 8.115], [8.366, 13.815, 12.286], [5.458, 9.834, 7.619], [12.297, 4.865, 0.203], [5.424, 8.99, 4.436], [5.344, 8.984, 0.431], [8.043, 11.932, 3.71], [7.954, 6.252, 5.864], [8.906, 9.717, 6.008], [12.571, 7.537, 2.987], [11.732, 4.58, 4.935], [2.241, 8.447, 2.552], [14.602, 10.447, 1.121], [11.582, 7.252, 7.453], [11.138, 11.183, 2.671], [6.496, 3.719, 10.617], [13.809, 14.413, 6.926], [8.643, 11.858, 8.744], [0.464, 4.902, 2.695], [8.399, 7.918, 9.452], [12.151, 11.071, 5.655], [10.056, 0.766, 9.472], [0.985, 11.819, 4.706], [4.781, 6.686, 8.671], [13.67, 0.978, 10.728]], "Te": [[2.354, 3.755, 10.068], [3.604, 10.62, 9.39], [7.754, 0.012, 5.878], [5.666, 12.134, 2.82], [11.601, 1.837, 2.252], [2.715, 2.497, 13.19], [2.439, 14.827, 12.255], [5.886, 14.332, 1.06], [8.344, 2.818, 0.75], [7.807, 5.824, 13.88], [13.797, 1.313, 14.508], [6.626, 1.182, 8.103], [1.255, 7.695, 10.94], [5.392, 3.323, 6.83], [11.88, 13.148, 14.428], [14.068, 12.304, 12.746], [8.066, 4.013, 3.242], [5.182, 12.682, 13.844], [13.157, 10.606, 7.984], [3.008, 2.345, 2.701], [1.668, 13.66, 8.069], [12.581, 13.133, 8.844], [13.751, 8.996, 11.082], [10.769, 14.61, 11.794], [3.112, 11.579, 0.356], [1.767, 8.939, 7.025], [2.865, 1.017, 6.86], [1.656, 13.843, 1.034], [12.013, 6.877, 11.35], [4.286, 13.249, 9.049], [5.269, 2.332, 14.41], [5.374, 1.365, 3.828], [10.3, 0.995, 6.029], [9.33, 0.363, 1.618], [14.714, 7.637, 5.617], [4.333, 14.041, 5.021], [2.272, 9.521, 12.788], [1.234, 2.012, 4.862]]}}, "structure_relaxed_by_dft": {"cubic_cell_side_angstrom": 14.94, "positions_angstrom": {"Ge": [[9.031, 10.363, 2.034], [5.581, 6.735, 14.687], [4.619, 7.956, 2.399], [5.831, 4.365, 12.764], [13.533, 5.964, 13.179], [14.797, 12.407, 2.667], [4.686, 4.38, 8.98], [13.262, 2.679, 12.205], [12.519, 9.447, 1.643], [2.848, 6.718, 7.188], [13.924, 6.138, 1.33], [7.709, 8.195, 4.502], [8.642, 11.809, 11.09], [13.678, 12.625, 5.519], [9.206, 7.694, 7.227], [1.489, 6.685, 3.862], [11.266, 4.855, 7.182], [0.076, 14.9, 12.381], [10.794, 2.922, 9.596], [7.258, 9.97, 9.141], [10.328, 2.771, 4.102], [10.755, 10.973, 13.904]], "Se": [[6.667, 10.512, 11.398], [13.039, 13.766, 3.512], [14.923, 4.361, 12.08], [9.256, 4.234, 8.299], [5.094, 5.699, 1.869], [0.053, 7.33, 14.503], [11.046, 3.605, 11.912], [10.624, 10.589, 11.562], [2.404, 11.847, 11.836], [11.552, 8.82, 14.536], [3.262, 5.625, 5.063], [12.784, 3.493, 8.402], [8.679, 8.014, 2.351], [8.526, 11.133, 14.793], [4.078, 5.98, 12.974], [1.05, 5.612, 8.336], [8.47, 13.827, 12.311], [5.448, 9.898, 7.618], [12.371, 4.865, 0.029], [5.424, 8.898, 4.415], [5.419, 9.02, 0.409], [8.099, 11.851, 3.655], [7.968, 6.209, 5.8], [8.852, 9.69, 5.968], [12.645, 7.424, 2.884], [11.604, 4.637, 4.856], [2.306, 8.438, 2.424], [14.603, 10.518, 1.21], [11.544, 7.208, 7.415], [11.185, 11.044, 2.716], [6.289, 3.55, 10.546], [13.825, 14.147, 7.391], [8.702, 11.844, 8.712], [0.498, 4.86, 2.645], [8.381, 7.882, 9.433], [12.121, 10.916, 5.907], [10.171, 0.671, 9.443], [0.897, 11.912, 4.769], [4.825, 6.699, 8.512], [13.701, 0.947, 10.597]], "Te": [[2.25, 3.759, 9.696], [3.725, 10.667, 9.423], [7.716, 0.044, 5.725], [5.723, 12.155, 2.731], [11.889, 1.964, 2.195], [2.696, 2.344, 14.028], [2.531, 0.703, 11.79], [6.277, 14.251, 0.977], [8.657, 2.897, 0.525], [7.81, 5.89, 13.653], [13.918, 1.31, 14.348], [6.838, 1.162, 8.07], [1.545, 8.021, 10.912], [5.406, 3.15, 6.777], [12.19, 13.092, 14.34], [14.72, 12.348, 12.811], [8.019, 3.624, 3.126], [4.694, 13.056, 13.893], [13.103, 10.271, 8.229], [1.082, 1.073, 3.639], [1.696, 13.612, 8.555], [12.494, 12.773, 9.169], [13.935, 9.148, 11.271], [10.862, 14.611, 11.811], [3.045, 11.906, 0.764], [1.974, 9.097, 6.746], [2.821, 1.025, 7.402], [1.238, 14.044, 1.165], [12.236, 6.985, 11.171], [4.493, 13.321, 9.11], [5.412, 2.354, 14.472], [3.793, 1.384, 3.442], [10.345, 0.823, 5.83], [9.807, 0.463, 1.168], [14.791, 7.891, 5.457], [4.196, 14.383, 5.322], [2.473, 9.56, 12.993], [0.861, 2.451, 6.105]]}}, "run_times": ["melt and quench on a learned NEP in LAMMPS, and an anneal on PET-MAD-S 1.6, 6 runs (100 atoms): 966 to 1,017 s each on 4 vCPUs (AMD EPYC).", "r²SCAN+rVV10 relaxation in VASP, 6 runs (100 atoms): 871 to 1,940 s each on 16 vCPUs (AMD EPYC, Intel Xeon).", "r²SCAN response to a field in VASP, 3 runs (100 atoms): 2,107 to 3,896 s each on 16 vCPUs (AMD EPYC).", "r²SCAN+rVV10 force constants in VASP, 3 runs (100 atoms): 523 to 1,070 s each on 16 vCPUs (AMD EPYC).", "r²SCAN+rVV10 elastic constants in VASP, 6 runs (100 atoms): 770 to 1,974 s each on 16 vCPUs (AMD EPYC, Intel Xeon).", "HSE06 levels in VASP, 4 runs (100 atoms): 160 to 457 s each on 16 vCPUs (AMD EPYC, Intel Xeon).", "r²SCAN optical spectrum in VASP, 4 runs (100 atoms): 607 to 974 s each on 16 vCPUs (AMD EPYC, Intel Xeon).", "r²SCAN response to a field in VASP, with no result: 5,461 s on 16 vCPUs (AMD EPYC)."]}